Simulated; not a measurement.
{"formula": "TaNiB", "space_group": "Cmcm", "property": "surface energy and work function", "of": {"face": "(1 0 0)", "termination": "TaNiB, with TaNiB at 1.63 Å beneath it as cut"}, "method": {"name": "r²SCAN on a slab", "program": "dft", "known_error": "In our r²SCAN tests, work functions were 0.2 eV too low on average and up to 0.7 (37 faces of 16 crystals), and five elements' mean surface energies within 21% of measurement; compounds' are untested."}, "notes": ["The slab has no spin, so any moment that Ni would take up at the face is left out.", "The surface stress is rough: in our test on one face of a metal, it went from 0.8 to 1.9 N/m with the mesh and the thickness.", "The cut breaks 29.8 Ta–B (2.39 to 2.41 Å), 19.8 Ta–Ni (2.63 Å), 9.9 Ni–Ni (2.54 Å) and 9.9 Ta–Ta (3.27 Å) bonds per nm², for the two new faces together.", "The slab is bare and stoichiometric. A learned potential (PET-OMat) chose its cut and starting positions, from which r²SCAN relaxed it. A reconstruction may have been missed, and no other thickness was tried.", "The values leave out spin–orbit coupling.", "The remaining notes are on the crystal's structure and ground state.", "A real form can lie above another if it is made at high pressure or temperature. DFT can also misrank two forms, as r²SCAN puts rutile above anatase, and hcp Co above bcc."], "caution": "The crystal's structure or ground state is in some doubt; see the notes after the results.", "values": {"surface_energy_J_per_m2": 3.52, "work_function_eV": 4.59, "tensile_surface_stress_averaged_over_directions_N_per_m": 1.7, "outer_atoms_move_out_from_slab_middle_A": {"B": -0.1, "Ta": -0.08, "Ni": -0.13}}, "structure": {"cell": {"a": 3.266, "b": 13.212, "c": 3.053}, "sites": [["Ta", "4c", 0, 0.0989, 0.25], ["Ni", "4c", 0, 0.2958, 0.25], ["B", "4c", 0, 0.4646, 0.25]], "relaxed_in": "r²SCAN", "starting_structure": "a calculated one from the Materials Project", "slab": {"atoms": 42, "thickness_A": 11.4, "surface_cell": {"a": 3.05, "b": 13.21, "gamma": 90.0}}}, "ground_state": {"method": "r²SCAN", "program": "dft", "energy_above_hull_meV_per_atom": 31, "magnetic_order": "none"}, "notes_on_the_results": {"notes": ["The remaining notes are on the crystal's structure and ground state.", "The crystal lies 31 meV per atom above another structure of this formula, one from our own calculations in space group Pnma."]}, "run_times": {"this_property": ["The learned potential PET-OMat, first guess at the structure, which DFT may not use (6 atoms): 8 s on 4 vCPUs (Intel Xeon).", "The learned potential PET-OMat, screening and relaxations of candidate slabs, 4 runs (at most 112 atoms): from 28 s (1 face) to 2.1 min (13 faces) on 16 vCPUs (AMD EPYC), summing to 3.9 min.", "r²SCAN relaxation in a fixed cell, 3 runs (cell with vacuum): from 14 s (12 atoms, 144 k-points, 4 steps) to 47 s (42 atoms, 36 k-points, 5 steps) on 16 vCPUs (AMD EPYC), summing to 1.7 min.", "r²SCAN single point, 3 runs: from 30 s (6 atoms, 3,060 k-points) to 36 s (6 atoms, 3,024 k-points) on 4 vCPUs (AMD EPYC), summing to 99 s.", "r²SCAN single point, 3 runs: from 9 s (6 atoms, 3,600 k-points) to 64 s (42 atoms, 90 k-points, cell with vacuum) on 16 vCPUs (AMD EPYC), summing to 1.9 min.", "Together these used 2.1 vCPU-hours.", "These runs were for 3 cuts of its faces together."]}}